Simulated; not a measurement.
{"formula": "YScCr2B8", "space_group": "Pmc2_1", "property": "orbital make-up of the electronic states", "method": {"name": "r²SCAN, with Löwdin's projections of the states", "program": "our DFT code", "known_error": "In our tests on 61 crystals, our DFT code and VASP agreed within 0.05 eV on a centre and 1 point on a share nine times in ten, but another choice of orbitals often changes a share by 10 to 60% of itself, and typically moves a centre by 0.1 eV, or by 0.3 for an early metal's d and 0.7 for a metal's p."}, "notes": ["Our DFT code projects the states on free atoms' orbitals, made orthogonal by Löwdin's method, and our own script averages over energy, so counts and shares are approximate.", "A shell's centre is the mean energy of the middle 80% of its filled states, over all its element's atoms, and its marks are the means around their 10% and 90% points. Its count includes its share of the bonds, so a formally empty shell has one too.", "Energies are from the Fermi level, and states are counted down to −17 eV. A shell may have gaps between its marks, so its centre is a mean and needn't be a level. Weight in a distant band can pull a mark far out, and the centre too.", "Densities of states are of both spins, and are converged to about 5%, except beside narrow peaks and in dips. Those at the Fermi level are averaged over about 0.1 eV, so beside a steep edge they take in its tail.", "The rest of the states lies in shells that aren't named, such as most elements' outer s, or in no orbital, as between the atoms. Most metals' empty p shells aren't projected on, so their neighbours' counts and shares take in part of that weight.", "The d shells of Y and Sc are wide enough to take in part of the neighbours' states, so their weight in the filled states and at the Fermi level can be too high.", "The remaining notes are on the crystal's structure and ground state.", "r²SCAN puts the magnetic metals Cr, Fe and Co too low in energy beside many of their compounds, so one that has been made can seem unstable, most of all where that element is among its competing phases.", "r²SCAN can give a metal moments that are too large, or that the real one lacks, and can choose the wrong order."], "values": {"filled_shells": {"Y 4d": {"electrons_per_atom": 2.1, "centre_eV": -4.09, "lower_mark_eV": -9.7, "upper_mark_eV": -1.1}, "Sc 3d": {"electrons_per_atom": 1.8, "centre_eV": -3.24, "lower_mark_eV": -8.4, "upper_mark_eV": -0.8}, "Cr 3d": {"electrons_per_atom": 5.0, "centre_eV": -2.67, "lower_mark_eV": -6.6, "upper_mark_eV": -1.0}, "B 2p": {"electrons_per_atom": 2.5, "centre_eV": -4.56, "lower_mark_eV": -9.4, "upper_mark_eV": -1.8}}, "states_at_the_fermi_level_per_eV_per_atom": 0.04, "mean_states_per_eV_per_atom_in_ranges_from_the_fermi_level": {"−1.5 to 0 eV": 0.26, "−0.3 to 0 eV": 0.086, "0 to 0.3 eV": 0.058, "0 to 1.5 eV": 0.31}, "shares_at_the_fermi_level_percent": {"Cr 3d": 41, "Sc 3d": 19, "B 2p": 19, "Y 4d": 16, "the rest": 4}, "states_at_the_fermi_level_per_eV_per_atom_of_its_element": {"Y 4d": 0.075, "Sc 3d": 0.092, "Cr 3d": 0.099, "B 2p": 0.012}}, "structure": {"cell": {"a": 3.388, "b": 11.346, "c": 5.879}, "sites": [["Y", "2a", 0, 0.1001, 0], ["Sc", "2a", 0, 0.4019, 0.2496], ["Cr", "2a", 0, 0.1708, 0.4971], ["Cr", "2a", 0, 0.3369, 0.7522], ["B", "2b", 0.5, 0.0602, 0.649], ["B", "2b", 0.5, 0.0669, 0.342], ["B", "2b", 0.5, 0.2064, 0.7371], ["B", "2b", 0.5, 0.2223, 0.2607], ["B", "2b", 0.5, 0.2858, 0.9897], ["B", "2b", 0.5, 0.3015, 0.5089], ["B", "2b", 0.5, 0.4372, 0.9125], ["B", "2b", 0.5, 0.4455, 0.603]], "relaxed_in": "r²SCAN", "starting_structure": "a calculated one from the Open Quantum Materials Database"}, "ground_state": {"method": "r²SCAN", "program": "our DFT code", "energy_above_hull_meV_per_atom": 8, "magnetic_order": "antiferromagnetic"}, "notes_on_the_results": {"notes": ["Within 1.5 eV of the Fermi level the density of states, per eV and atom and averaged over about 0.1 eV, is highest (0.63) at the upper end of that range. Within 1.5 eV of the Fermi level it is lowest (0.034) at +0.05 eV."]}, "run_times": {"this_property": ["Our DFT code, r²SCAN single point with density of states (24 atoms, 198 k-points, 1,254-point k-mesh for the density of states, spin-polarised): 3.6 min on 16 vCPUs (AMD EPYC)."]}}